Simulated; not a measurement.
{"formula": "NiMoO4", "space_group": "Cmcm", "property": "dielectric response", "method": {"name": "r²SCAN+U (U = 2.4 eV on Ni and 2.7 eV on Mo) finite displacements for the vibrations and the Born charges, by forces and Berry phases, and HSE06 perturbation theory for the electronic permittivity, at 0 K, in its magnetic order", "program": "dft", "known_error": "In our tests of this method on magnetic insulators in which HSE06 gave a value, most of them with a U, the electronic permittivity was typically 5% from the measured one (12 crystals, whose mean errors reached 10%), and the static one typically 7% (15, many measured at room temperature, whose mean errors reached 21%)."}, "notes": ["Perturbation theory here doesn't take r²SCAN with spin, so the electronic permittivity is HSE06's, on the same structure.", "The indices and the reflectance, at normal incidence, hold well below the gap and above the vibrations, and the polarisability is by Clausius and Mossotti's relation. A single permittivity is a mean over directions, and the single index and the reflectance follow from the mean electronic permittivity. The principal indices are listed lowest first, and the birefringence is their spread.", "Tensors have x along a and y in the plane of a and b, and a Born tensor is that of the atom at its site's listed position, with a row for each direction of the field. An element's sites are numbered in the structure's order.", "The listed frequencies are harmonic, at Γ and transverse, with each degenerate set given once. Stability away from Γ wasn't calculated.", "The remaining notes are on the crystal's structure and ground state.", "In our tests on oxides of divalent Mn or Ni, the gap in r²SCAN with a U was mostly too narrow, by up to 1.8 eV.", "r²SCAN+U can choose the wrong magnetic order, or give one to a crystal that really has none."], "structure": {"cell": {"a": 5.697, "b": 8.578, "c": 6.228}, "sites": [["Ni", "4a", 0, 0, 0], ["Mo", "4c", 0, 0.3547, 0.25], ["O", "8f", 0, 0.2356, 0.0249], ["O", "8g", 0.2414, 0.9777, 0.25]], "relaxed_in": "r²SCAN+U (U = 2.4 eV on Ni and 2.7 eV on Mo)", "starting_structure": "a calculated one from the Open Quantum Materials Database"}, "values": {"static_permittivity": 6.91, "electronic_permittivity": 3.88, "ionic_permittivity": 3.03, "refractive_index": 1.97, "principal_refractive_indices": [1.91, 1.987, 2.009], "birefringence": 0.099, "reflectance_below_the_gap": 0.107, "electronic_polarisability_Å3_per_formula_unit": 8.89, "static_permittivity_tensor": [[8.11, 0, 0], [0, 6.79, 0], [0, 0, 5.83]], "electronic_permittivity_tensor": [[4.04, 0, 0], [0, 3.95, 0], [0, 0, 3.65]], "born_charges_e": [{"site": "Ni", "mean": 2.42, "tensor": [[2.65, 0, 0], [0, 2.43, -0.87], [0, 0.54, 2.17]]}, {"site": "Mo", "mean": 4.29, "tensor": [[4.59, 0, 0], [0, 4.38, 0], [0, 0, 3.91]]}, {"site": "O1", "mean": -1.45, "tensor": [[-0.66, 0, 0], [0, -1.85, -0.96], [0, -1.22, -1.83]]}, {"site": "O2", "mean": -1.91, "tensor": [[-2.96, 1.28, 0], [1.3, -1.56, 0], [0, 0, -1.2]]}], "infrared_active_frequencies_cm-1": [158, 175, 209, 238, 264, 268, 309, 317, 364, 378, 394, 738, 793, 872, 953], "permittivity_that_each_adds": [0.05, 0.06, 0.27, 0.27, 0.25, 0.01, 0.27, 0.14, 0.22, 0.25, 0.11, 0.57, 0.28, 0.22, 0.06], "other_optical_frequencies_cm-1": [116, 141, 166, 180, 188, 217, 246, 305, 351, 363, 366, 379, 380, 399, 726, 795, 916, 947], "highest_polar_longitudinal_frequency_cm-1": 993}, "measured": ["Measured on NiMoO4 (C2/m): highest zone-centre phonon 961.7 cm⁻¹ (single crystal, 295 K, Raman spectroscopy)."], "ground_state": {"method": "r²SCAN+U", "program": "dft", "energy_above_hull_meV_per_atom": 11, "magnetic_order": "antiferromagnetic"}, "notes_on_the_results": {"notes": ["Of the 3.03 that the ions add to the mean permittivity, 0.57 comes from the vibration at 738 cm⁻¹ (kinetic energy 78% O and 22% Mo), 0.28 from that at 793 cm⁻¹ (87% O and 13% Mo) and 0.27 from that at 309 cm⁻¹ (84% O). The lowest vibration that adds 0.1 or more is at 209 cm⁻¹ (62% O and 32% Ni), and adds 0.27. The polar vibrations' mean frequency, weighted by what each adds and taken over inverse squares, is 333 cm⁻¹. That leaves out those under 175 cm⁻¹, which together add only 0.05.", "The lowest optical vibration's kinetic energy is 61% Mo and 39% O, and the highest one's 95% O.", "The structure's symmetry forbids piezoelectricity.", "For comparison, the crystal was relaxed again and calculated wholly in PBEsol, with a U of 4.38 eV on Mo and 6.2 eV on Ni. Its volume there is 0.1% larger. That gives a mean electronic permittivity of 4.24 and a static one of 7.37, with the lowest vibration at 111 cm⁻¹. That relaxation, and any run in PBEsol with phonons or Berry phases, count in this record's times, but not in its values.", "The remaining notes are on the crystal's structure and ground state.", "The crystal lies 11 meV per atom above another structure of this formula, one from the Materials Project in space group P2/c."]}, "run_times": {"this_property": ["r²SCAN+U finite-difference Γ-point phonons with their ground state (12 atoms, 60 k-points, spin-polarised): 5.7 min on 16 vCPUs (AMD EPYC).", "r²SCAN+U single point with Berry-phase polarisation, 6 runs (12 atoms, 100 k-points, spin-polarised): 61 s to 1.7 min each on 4 vCPUs (AMD EPYC), summing to 8.4 min.", "r²SCAN+U single point with Berry-phase polarisation, 8 runs (12 atoms, 100 k-points, spin-polarised): 36 to 45 s each on 16 vCPUs (AMD EPYC), summing to 5.2 min.", "HSE06 single point (12 atoms, 16 k-points, spin-polarised): 17 s on 16 vCPUs (AMD EPYC).", "HSE06 DFPT permittivity and Born charges with their ground state (12 atoms, 16 k-points, spin-polarised): 7.0 min on 16 vCPUs (AMD EPYC).", "PBEsol+U single point (12 atoms, 60 k-points, spin-polarised): 12 s on 4 vCPUs (AMD EPYC).", "PBEsol+U single point (12 atoms, 294 k-points, spin-polarised): 11 s on 16 vCPUs (AMD EPYC).", "PBEsol+U relaxation (12 atoms, 60 k-points, spin-polarised, 5 steps): 14 s on 4 vCPUs (AMD EPYC).", "PBEsol+U single point with band energies, 3 runs (12 atoms, 294 k-points, spin-polarised): from 10 s (bands at 29 k-points) to 19 s (bands at 131 k-points) on 16 vCPUs (AMD EPYC), summing to 40 s.", "PBEsol+U DFPT Γ-point phonons, permittivity and Born charges with their ground state (12 atoms, 60 k-points, spin-polarised): 3.2 min on 16 vCPUs (AMD EPYC).", "Together these used 6.5 vCPU-hours."]}}